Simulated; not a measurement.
{"formula": "Cu2CdGeSe2S2", "space_group": "Fmm2", "property": "point defect", "of": {"defect": "Cu vacancy"}, "method": {"name": "r²SCAN supercell at one k-point, searched from several starting structures in PBEsol, corrected for its size, and set against HSE06's band edges", "program": "VASP 6.6.1, with our DFT code for the band edges and the permittivity, and pydefect 0.10.1 for the correction"}, "notes": ["The remaining notes are on the crystal's structure and ground state.", "r²SCAN puts Cu's and Ag's filled d levels too high, so such a compound's gap is typically 0.6 to 1.1 eV too narrow, and can close."], "caution": "Some of these results are doubtful; see the notes after them.", "values": {"host_band_gap_eV": 1.22, "stable_charges": [0, -1], "transition_levels": [{"charges": "0/-1", "above_valence_band_eV": 0.05, "below_conduction_band_eV": 1.17, "kind": "shallow acceptor"}], "formation_energy_with_fermi_level_at_valence_band_top_eV": {"0": 0.86, "-1": 0.91}, "formation_energy_with_fermi_level_in_mid_gap_eV": 0.3, "growth_for_these_energies": {"favours_the_defect": "most", "chemical_potentials_from_elements_at_0_K_eV": {"Cu": -0.2}, "in_equilibrium_with": ["the phases into which the crystal would decompose, in its place", "elemental Ge", "solid GeSe₂ from the Materials Project", "solid Cu₅Ge₂Se₇ (structure by analogy)"]}}, "structure": {"cell": {"a": 7.944, "b": 7.976, "c": 10.792}, "sites": [["Cu", "8b", 0.25, 0.25, 0], ["Cd", "4a", 0, 0, 0.228], ["Ge", "4a", 0, 0, 0.7329], ["Se", "8c", 0, 0.2324, 0.8714], ["S", "8d", 0.2248, 0, 0.6024]], "relaxed_in": "r²SCAN", "starting_structure": "a calculated one from the Open Quantum Materials Database"}, "ground_state": {"method": "r²SCAN", "program": "our DFT code", "energy_above_hull_meV_per_atom": 16, "magnetic_order": "none"}, "notes_on_the_results": {"notes": ["Charges from +1 to −1 were calculated, in a supercell of 48 atoms whose images lie 10.4 Å apart. There, at one mean-value k-point, away from Γ, VASP relaxed six defect structures with PBEsol, and then, with r²SCAN, the best at each charge that the defect held. A relaxation stops, often at its first step in the second functional, once it is predicted to gain under 4 meV more in the first or 8 meV in the second, and that gain is counted. One that runs out of steps may have up to 50 meV left. The size correction (after Kumagai and Oba) uses a static permittivity of 11.3 to 11.8 by axis, from our DFT code's perturbation theory with r²SCAN. That functional gives this crystal a direct gap of only 0.48 eV, so the permittivity is a rough one, from a coarse k-mesh that avoids the points of high symmetry.", "Aligned by the mean electrostatic potential, HSE06's valence-band top lies 0.59 eV below r²SCAN's, and its conduction-band bottom 0.14 eV above r²SCAN's, whose gap is 0.49 eV with the supercell's settings. Unless it is said below, a deep level stays put while those edges move, so its depth changes by that edge's shift.", "The level (0/−1) is shallow: no deeper state of its hole was found by a search that began in PBEsol, and a hydrogen-like model with a calculated band mass of 0.51 free-electron masses binds it by roughly 0.052 eV.", "At a charge of −1, its 2 nearest S (at first 2.29 Å away) move by under 0.05 Å on average, and its 2 nearest Se (at first 2.43 Å away) move about 0.15 Å inwards.", "These energies put the crystal 16 meV per atom above its competing phases of other formulas, which is within the functional's error, so it is taken as level with them, which narrows the chemical potentials' range or fixes them.", "With the Fermi level less than 0.31 eV below the conduction-band bottom its energy is below zero, so it would form until it had pushed the Fermi level back."], "on_the_method": {"known_error": "This sort of defect wasn't checked systematically, but donors' levels deeper than 0.1 eV were 0.4 eV from measured ones on average, and anion vacancies' 0.6 eV; formation energies were 0.5 eV off for Schottky and Frenkel pairs, nearly all in halides, and a like calculation of neutral oxygen vacancies was 0.8 eV off."}}, "run_times": {"this_property": ["Our DFT code, r²SCAN single point (8 atoms, 4×4×4 k-mesh): 10 s on 4 vCPUs (Intel Xeon).", "Our DFT code, HSE06 single point with band energies (8 atoms, 5×5×5 k-mesh, bands at 2 k-points): 1.7 min on 16 vCPUs (Intel Xeon).", "Our DFT code, r²SCAN single point with band energies (8 atoms, 5×5×5 k-mesh, bands at 4 k-points): 13 s on 4 vCPUs (Intel Xeon).", "Our DFT code, r²SCAN DFPT permittivity and Born charges with their ground state (8 atoms, 4×4×4 k-mesh): 14 min on 4 vCPUs (Intel Xeon).", "Our DFT code, r²SCAN DFPT Γ-point phonons with their ground state (8 atoms, 4×4×4 k-mesh): 67 s on 16 vCPUs (Intel Xeon).", "pydefect, finite-size charge corrections, 5 runs: 2 s each on 4 vCPUs, summing to 10 s.", "Its runs, timed or not, include those on the perfect crystal, and any on an element, but not those behind its hull of competing phases."]}}